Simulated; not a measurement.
{"property": "hyperfine couplings of a paramagnetic defect, as ESR and ENDOR would see them", "host": "Hf₀.₅Zr₀.₅O₂ in hafnia's polar orthorhombic form, with Hf and Zr in alternate (001) planes", "formula": "HfZrO4", "defect": "Al on a site of Zr next to Sc on a site of Hf", "symbol": "Al_Zr–Sc_Hf", "charge": -1, "spin_S": "1/2", "method": "Every coupling is calculated by DFT, and not measured, in the plane-wave PAW program VASP 6.6.1 (a patched build), with the tensors as in Szász, Hornos, Marsman and Gali (Phys. Rev. B 88, 075202). Each is under its method's name: the screened hybrid HSE06; DD-PBE0, an unscreened hybrid with a share of 1/ε∞ = 0.205 of exact exchange (with ε∞ from r²SCAN in our DFT code); the meta-GGA r²SCAN; or the GGA PBEsol. With less exact exchange a trapped carrier tends to spread further. The cell has 144 sites, on r²SCAN's lattice from our DFT code, with the Γ point alone, a cutoff of 400 eV and the PAW files Al_GW, Hf_sv, O, Sc_sv and Zr_sv_GW. The starting structure and the spin came from an earlier search over sites, shapes and spins, in r²SCAN and HSE06 in our DFT code. HSE06 relaxed it at that spin, aiming at forces under 0.05 eV/Å. Each method was then made self-consistent at that one structure and spin, from HSE06's orbitals. The contact term includes VASP's perturbative term for the core's polarisation at O and Sc, which VASP finds with a GGA's potential in every method. It leaves out the frozen core's polarisation at Al, Hf and Zr. No quadrupole coupling is given for Hf, as the field gradient there depends too much on the PAW file or on spin–orbit coupling. The calculation is scalar-relativistic, with no spin–orbit coupling, and so has no g shift and no orbital term. It has no vibrations either. Nuclear spins, moments and abundances are from EasySpin's table, after Stone (IAEA INDC(NDS)-0658 and 0650).", "lab_check": "For nuclei other than transition-metal guests' own, the method passed its check against 73 measured couplings of 45 centres: HSE06's median error in a coupling's size was 7%, with 65 within 30%. DD-PBE0's was 7%, r²SCAN's 10% and PBEsol's 19%. HSE06's median error in 16 measured quadrupole couplings' sizes was 8%, and 58 of 71 centres had the point group of their source's model. Signs weren't checked, and many of the measured values were read from abstracts or from others' tables. Another 8 measured centres have no finished calculation.", "known_error": "In tests in HSE06 on a few centres, the largest coupling of the atom with the most spin changed by up to 7% in a cell twice as large (5 centres, in SiC, AlN, Si₃N₄ and HfO₂), by up to 3% with a higher cutoff and finer grids (9 centres), and by under 1% when relaxed further (10). In the first two of those tests, weaker couplings changed by up to 11% and 6%. All of those were at the Γ point. For five more centres in smaller cells of InGaZnO₄, In₂O₃ and ZnO, three of them at a mean-value point, the higher cutoff and finer grids changed none by over 4%. In narrower gaps the spin reaches further, and the errors are larger: for Se⁺ in Si, in PBEsol, 512 sites on a mesh changed the nearest Si's coupling by about 20%, and a weaker one by over a factor of two. Each PAW file was tested on a few small radicals or free ions, against all-electron X2C in PySCF in the same functional, with the coupling's operator by our own code. Each isotope below has VASP's error in a for the worst test with s-like spin, and for the worst with pure p or d spin, whose a comes from polarisation alone, where there was such a test. Those errors are percentages of the all-electron HSE06 value, and a positive one lies on the side away from zero. With p or d spin, much of r²SCAN's and PBEsol's difference from HSE06 in a is this error in the core's treatment, so b and the atoms' spins compare the functionals more fairly. The field gradients weren't tested in that way. Quadrupole couplings of B, Zn, Ga, Ge and In may be somewhat off. Searching 61 defects again, with three times the random moves, found a lower state at 7 of their 183 stable charges (4%).", "definitions": "Couplings are for H = S·A·I, with the state's whole spin S, and include the sign of the isotope's magnetic moment. The isotropic part a is the contact term. The axial part b is half of the dipolar principal value of largest size, so an axial tensor has a + 2b along its axis and a − b across it. At g = 2, 28.0 MHz splits a line by 1 mT. Vzz is the electric field gradient's principal value of largest size, and η is |Vxx − Vyy|/|Vzz|. In the methods other than HSE06, b and Vzz are from the principal values whose axes lie nearest to HSE06's. An atom's spin is the net spin, in electrons, of all the space that is nearer to it than to any other atom, so a vacancy's is shared among its neighbours. The parts by angular momentum are those within its PAW sphere, which misses much of a diffuse orbital and can take in some of a neighbour's. Places are in Å from the defect's middle. They and the axes are in the Cartesian frame of the primitive cell below. A small v is a vacancy.", "notes": ["In the search this charge was never the lowest, at any Fermi level in the gap, so it would be seen only out of equilibrium, as after light or irradiation.", "The quadrupole coupling of Al may be somewhat too small, through its PAW file.", "A small a of Zr is rough, and wasn't used in finding the point group. The couplings were calculated with VASP's fine grid doubled. "], "structure_in_HSE06": {"in_words": "One Al lies 0.36 Å from a 7-fold site of Zr, with 6 O at 1.92 to 2.00 Å. One Sc lies on a 7-fold site of Hf, with 7 O at 2.04 to 2.41 Å. Those two atoms are 3.98 Å apart.", "atoms_as_element_x_y_z_spin": ["Al -0.29 1.36 1.42 -0.01", "Sc 0.29 -1.36 -1.42 0.00", "O -0.61 0.32 2.99 0.01", "O 0.75 -0.02 0.53 0.86", "O -1.34 2.63 2.45 0.00", "O 1.20 2.28 2.30 0.00", "O -1.73 0.33 0.53 0.07", "O -0.96 2.59 -0.02 0.00", "O -0.64 0.29 -2.17 0.00", "O -1.08 -2.35 -0.10 0.01", "O 1.36 -2.76 -2.64 0.00", "O 2.02 -0.32 -2.14 0.01", "O 1.56 -2.61 -0.08 0.00", "O -1.33 -2.42 -2.66 0.00", "O 1.73 2.50 -0.27 0.01"]}, "spin_on_all_atoms_by_element": {"HSE06": {"Al": -0.01, "Hf": 0.0, "O": 1.03, "Sc": -0.01, "Zr": -0.01}, "DD-PBE0": {"Al": -0.01, "Hf": 0.0, "O": 1.03, "Sc": -0.01, "Zr": -0.01}, "r²SCAN": {"Al": -0.01, "Hf": 0.0, "O": 1.03, "Sc": -0.01, "Zr": -0.01}, "PBEsol": {"Al": -0.01, "Hf": 0.0, "O": 1.03, "Sc": -0.01, "Zr": -0.01}}, "isotopes": {"²⁷Al": {"I": "5/2", "γ/2π_MHz/T": 11.103, "Q_barn": 0.1466, "natural_abundance_percent": 100.0, "tests_on_radicals": {"with s-like spin": {"all_electron_a_in_HSE06_MHz": 640, "VASP's_error_percent": {"HSE06": -1, "r²SCAN": -5, "PBEsol": 0}}, "with pure p spin": {"all_electron_a_in_HSE06_MHz": -118, "VASP's_error_percent": {"HSE06": 4, "r²SCAN": 11, "PBEsol": -4}}, "VASP's_error_in_b_in_HSE06_percent": 0}}, "⁴⁵Sc": {"I": "7/2", "γ/2π_MHz/T": 10.359, "Q_barn": -0.22, "natural_abundance_percent": 100.0, "tests_on_radicals": {"with pure d spin": {"all_electron_a_in_HSE06_MHz": -230, "VASP's_error_percent": {"HSE06": 3, "r²SCAN": -24, "PBEsol": 4}}, "with s-like spin": {"all_electron_a_in_HSE06_MHz": 1569, "VASP's_error_percent": {"HSE06": -4, "r²SCAN": 1, "PBEsol": -4}}, "VASP's_error_in_b_in_HSE06_percent": 13}}, "¹⁷O": {"I": "5/2", "γ/2π_MHz/T": -5.774, "Q_barn": -0.0256, "natural_abundance_percent": 0.038, "tests_on_radicals": {"with s-like spin": {"all_electron_a_in_HSE06_MHz": -275, "VASP's_error_percent": {"HSE06": 3, "r²SCAN": 15, "PBEsol": 6}}, "with pure p spin": {"all_electron_a_in_HSE06_MHz": -58.8, "VASP's_error_percent": {"HSE06": 5, "r²SCAN": 69, "PBEsol": 19}}, "VASP's_error_in_b_in_HSE06_percent": 2}}, "⁹¹Zr": {"I": "5/2", "γ/2π_MHz/T": -3.975, "Q_barn": -0.176, "natural_abundance_percent": 11.22, "tests_on_radicals": {"with pure d spin": {"all_electron_a_in_HSE06_MHz": 241, "VASP's_error_percent": {"HSE06": 16, "r²SCAN": 58}}, "with s-like spin": {"all_electron_a_in_HSE06_MHz": -255, "VASP's_error_percent": {"HSE06": -12, "r²SCAN": -9, "PBEsol": -10}}, "VASP's_error_in_b_in_HSE06_percent": 0}}, "¹⁷⁷Hf": {"I": "7/2", "γ/2π_MHz/T": 1.728, "Q_barn": 3.37, "natural_abundance_percent": 18.6, "tests_on_radicals": {"with pure d spin": "none", "with s-like spin": {"all_electron_a_in_HSE06_MHz": 511, "VASP's_error_percent": {"HSE06": 10, "r²SCAN": 10, "PBEsol": 12}}, "VASP's_error_in_b_in_HSE06_percent": -7}}}, "about_the_shells": "No symmetry was imposed on the runs. The approximate point group has those of the crystal's operations that keep the nearby atoms within 0.07 Å (0.2 Å in a flexible network, if its bonds match), and the main spins and their couplings within 15%, in HSE06 or on a mesh if one was run. Spins and tensors are averaged over it, since the supercell and its k-point often have less symmetry than the defect. Where they split like nuclei by more than that, the group found is too low. A shell is the nuclei of one element that lie about as far from the defect's middle and whose principal values match within about 5% of the largest, by symmetry or by chance. Its values are their mean, and its place, neighbours and axis are those of one of them. Only the defect's own atoms, those with the most spin and the most strongly coupled are given, and none that lies nearly as close to the defect's image in the next cell. The values are for one frozen structure, whose spin can be gathered on fewer atoms than ESR finds. A real centre that hops or tunnels between like distortions shows their average, and one on another of the host's sites may differ.", "approximate_point_group": "C1", "shells": [{"nucleus": "²⁷Al", "count": 1, "role": "the defect's own", "place_Å": "-0.29 1.36 1.42", "from_the_nearest_atom_with_the_most_spin_Å": 1.94, "neighbours": "6 O at 1.92 to 2.00 Å", "spin_on_each_atom": {"HSE06": -0.008, "DD-PBE0": -0.008, "r²SCAN": -0.009, "PBEsol": -0.007}, "spin_in_its_sphere_in_HSE06": {"s": -0.003, "p": -0.005, "d": -0.001}, "isotropic_a_MHz": {"HSE06": -25.4, "DD-PBE0": -25.0, "r²SCAN": -25.2, "PBEsol": -23.7}, "axial_b_MHz": {"HSE06": 1.03, "DD-PBE0": 1.02, "r²SCAN": 0.84, "PBEsol": 0.78}, "principal_values_in_HSE06_MHz": [-26.6, -26.3, -23.4], "axis_of_b_in_HSE06": "-0.49 0.79 0.36", "quadrupole_coupling_eQVzz/h_MHz": {"HSE06": 2.99, "DD-PBE0": 2.99, "r²SCAN": 2.88, "PBEsol": 3.12}, "η_in_HSE06": 0.59}, {"nucleus": "⁴⁵Sc", "count": 1, "role": "the defect's own", "place_Å": "0.29 -1.36 -1.42", "from_the_nearest_atom_with_the_most_spin_Å": 2.41, "neighbours": "7 O at 2.04 to 2.41 Å", "spin_on_each_atom": {"HSE06": -0.005, "DD-PBE0": -0.005, "r²SCAN": -0.006, "PBEsol": -0.005}, "spin_in_its_sphere_in_HSE06": {"s": -0.001, "p": -0.001, "d": -0.005}, "isotropic_a_MHz": {"HSE06": -4.84, "DD-PBE0": -4.49, "r²SCAN": -5.72, "PBEsol": -3.68}, "core's_part_of_a_in_HSE06_MHz": 0.62, "axial_b_MHz": {"HSE06": 0.94, "DD-PBE0": 0.96, "r²SCAN": 0.85, "PBEsol": 0.95}, "principal_values_in_HSE06_MHz": [-5.88, -5.68, -2.95], "axis_of_b_in_HSE06": "0.12 0.56 0.82", "quadrupole_coupling_eQVzz/h_MHz": {"HSE06": -28.2, "DD-PBE0": -28.0, "r²SCAN": -27.9, "PBEsol": -25.8}, "η_in_HSE06": 0.39}, {"nucleus": "¹⁷O", "count": 1, "role": "the one with the most spin in HSE06", "place_Å": "0.75 -0.02 0.53", "neighbours": "1 Al at 1.94 Å, 1 Sc at 2.41 Å and 1 Zr at 2.41 Å", "spin_on_each_atom": {"HSE06": 0.858, "DD-PBE0": 0.838, "r²SCAN": 0.794, "PBEsol": 0.669}, "spin_in_its_sphere_in_HSE06": {"s": 0.013, "p": 0.69}, "isotropic_a_MHz": {"HSE06": -50.9, "DD-PBE0": -46.9, "r²SCAN": -98.6, "PBEsol": -28.7}, "core's_part_of_a_in_HSE06_MHz": 109, "axial_b_MHz": {"HSE06": -128, "DD-PBE0": -125, "r²SCAN": -120, "PBEsol": -98.8}, "principal_values_in_HSE06_MHz": [-306, 76.9, 76.2], "axis_of_b_in_HSE06": "0.83 0.51 -0.21", "quadrupole_coupling_eQVzz/h_MHz": {"HSE06": -14.1, "DD-PBE0": -13.7, "r²SCAN": -12.8, "PBEsol": -10.0}, "η_in_HSE06": 0.29}, {"nucleus": "¹⁷O", "count": 1, "place_Å": "-1.73 0.33 0.53", "from_the_nearest_atom_with_the_most_spin_Å": 2.5, "neighbours": "1 Al at 1.98 Å, 1 Zr at 2.04 Å and 1 Hf at 2.13 Å", "spin_on_each_atom": {"HSE06": 0.068, "DD-PBE0": 0.077, "r²SCAN": 0.095, "PBEsol": 0.132}, "spin_in_its_sphere_in_HSE06": {"s": 0.002, "p": 0.061}, "isotropic_a_MHz": {"HSE06": -15.2, "DD-PBE0": -14.9, "r²SCAN": -20.3, "PBEsol": -12.7}, "core's_part_of_a_in_HSE06_MHz": 9.94, "axial_b_MHz": {"HSE06": -12.1, "DD-PBE0": -13.4, "r²SCAN": -16.0, "PBEsol": -20.7}, "principal_values_in_HSE06_MHz": [-39.3, -3.25, -3.0], "axis_of_b_in_HSE06": "0.94 -0.34 -0.07", "quadrupole_coupling_eQVzz/h_MHz": {"HSE06": -1.43, "DD-PBE0": -1.39, "r²SCAN": -1.33, "PBEsol": -1.49}, "η_in_HSE06": 0.66}, {"nucleus": "¹⁷O", "count": 1, "place_Å": "3.36 0.32 0.41", "from_the_nearest_atom_with_the_most_spin_Å": 2.63, "neighbours": "2 Zr at 2.01 to 2.26 Å and 1 Hf at 2.13 Å", "spin_on_each_atom": {"HSE06": 0.057, "DD-PBE0": 0.063, "r²SCAN": 0.074, "PBEsol": 0.099}, "spin_in_its_sphere_in_HSE06": {"s": 0.002, "p": 0.052}, "isotropic_a_MHz": {"HSE06": -12.0, "DD-PBE0": -11.4, "r²SCAN": -15.5, "PBEsol": -8.51}, "core's_part_of_a_in_HSE06_MHz": 8.54, "axial_b_MHz": {"HSE06": -10.3, "DD-PBE0": -11.1, "r²SCAN": -12.8, "PBEsol": -15.8}, "principal_values_in_HSE06_MHz": [-32.5, -1.85, -1.59], "axis_of_b_in_HSE06": "0.99 -0.12 -0.07", "quadrupole_coupling_eQVzz/h_MHz": {"HSE06": 1.71, "DD-PBE0": 1.69, "r²SCAN": 1.64, "PBEsol": 1.68}, "η_in_HSE06": 0.51}, {"nucleus": "⁹¹Zr", "count": 1, "place_Å": "2.62 -1.37 1.22", "from_the_nearest_atom_with_the_most_spin_Å": 2.41, "neighbours": "7 O at 2.01 to 2.41 Å", "spin_on_each_atom": {"HSE06": -0.01, "DD-PBE0": -0.01, "r²SCAN": -0.011, "PBEsol": -0.009}, "spin_in_its_sphere_in_HSE06": {"s": -0.002, "d": -0.007}, "isotropic_a_MHz": {"HSE06": 6.79, "DD-PBE0": 6.58, "r²SCAN": 6.93, "PBEsol": 6.6}, "axial_b_MHz": {"HSE06": 0.26, "DD-PBE0": 0.23, "r²SCAN": 0.26, "PBEsol": 0.21}, "principal_values_in_HSE06_MHz": [7.3, 6.78, 6.3], "quadrupole_coupling_eQVzz/h_MHz": {"HSE06": -35.9, "DD-PBE0": -35.4, "r²SCAN": -33.7, "PBEsol": -31.4}, "η_in_HSE06": 0.73}, {"nucleus": "⁹¹Zr", "count": 1, "place_Å": "5.23 1.32 1.17", "from_the_nearest_atom_with_the_most_spin_Å": 4.72, "neighbours": "7 O at 2.03 to 2.31 Å", "spin_on_each_atom": {"HSE06": 0.001, "DD-PBE0": 0.001, "r²SCAN": 0.001, "PBEsol": 0.001}, "isotropic_a_MHz": {"HSE06": -2.61, "DD-PBE0": -2.77, "r²SCAN": -2.94, "PBEsol": -2.71}, "axial_b_MHz": {"HSE06": -0.69, "DD-PBE0": -0.75, "r²SCAN": -0.86, "PBEsol": -1.11}, "principal_values_in_HSE06_MHz": [-3.99, -1.94, -1.89], "axis_of_b_in_HSE06": "0.82 0.37 0.44", "quadrupole_coupling_eQVzz/h_MHz": {"HSE06": 23.7, "DD-PBE0": 23.8, "r²SCAN": 23.5, "PBEsol": 24.1}, "η_in_HSE06": 0.84}, {"nucleus": "¹⁷⁷Hf", "count": 1, "place_Å": "2.93 1.34 -1.41", "from_the_nearest_atom_with_the_most_spin_Å": 3.22, "neighbours": "7 O at 2.02 to 2.28 Å", "spin_on_each_atom": {"HSE06": -0.003, "DD-PBE0": -0.003, "r²SCAN": -0.003, "PBEsol": -0.002}, "spin_in_its_sphere_in_HSE06": {"d": -0.002}, "isotropic_a_MHz": {"HSE06": -2.34, "DD-PBE0": -2.23, "r²SCAN": -2.37, "PBEsol": -2.3}, "axial_b_MHz": {"HSE06": 0.05, "DD-PBE0": 0.06, "r²SCAN": 0.07, "PBEsol": 0.16}, "principal_values_in_HSE06_MHz": [-2.43, -2.35, -2.23], "axis_of_b_in_HSE06": "0.22 0.05 0.97"}], "agreement_between_methods": {"about": "Each is against HSE06. The overlap is 1 − Σ|s − s′|/Σ(|s| + |s′|) over all atoms, and is 1 where their spins are the same. The counts and the mean are over the shells above that have a principal value of 5 MHz or more in HSE06, and the mean is of the changes' sizes, in the principal value whose axis lies nearest to that of HSE06's largest. DD-PBE0 has nearly HSE06's share of exact exchange in this host, so their agreement is little test.", "DD-PBE0": {"overlap_of_the_atoms'_spins": 0.98, "shells_with_the_same_sign_of_a": "6 of 6", "same_strongest_shell": true, "mean_change_in_the_largest_principal_value_percent": 4}, "r²SCAN": {"overlap_of_the_atoms'_spins": 0.94, "shells_with_the_same_sign_of_a": "6 of 6", "same_strongest_shell": true, "mean_change_in_the_largest_principal_value_percent": 15}, "PBEsol": {"overlap_of_the_atoms'_spins": 0.82, "shells_with_the_same_sign_of_a": "6 of 6", "same_strongest_shell": true, "mean_change_in_the_largest_principal_value_percent": 20}}, "host_crystal": {"space_group": "Pc", "primitive_cell_Å": ["0.0000 5.0511 0.0000", "-0.0077 0.0000 5.0781", "5.2654 0.0000 -0.0080"], "supercell_matrix": [[-2, 1, -1], [1, -2, -1], [-1, -2, 1]], "nearest_image_Å": 12.5}, "run_times": ["a rough start in PBEsol or PBEsol+U, an HSE06 relaxation, and the couplings in HSE06 and then in the three other methods, in VASP (144 atoms): 7,961 s on 16 vCPUs (AMD EPYC)."]}